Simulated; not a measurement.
{"formula": "Na4Bi2O5", "space_group": "P-1", "property": "electric field gradients and quadrupole couplings", "method": {"name": "r²SCAN", "program": "dft", "known_error": "In our tests on 74 crystals, 83 quadrupole couplings of various elements lay typically 10% from the measured ones, and within 25% four times in five, though small ones can be far off."}, "notes": ["The gradients are for atoms at rest. Vzz is the tensor's principal value of largest size. A coupling is the size of eQVzz/h, for the isotope's tabulated quadrupole moment Q (Stone, IAEA, INDC(NDS)-0833, 2021, and for Bi arXiv:2503.19488). A site's number counts its element's sites in the structure's order. The gradients are calculated with harder PAW data than usual, which can change the gradients at elements other than Bi by about a tenth.", "Spin–orbit coupling is left out, which can move the gradients at and beside Bi. In our tests it moved some heavy elements' by next to nothing, and Bi's in Bi₂Se₃ by over half."], "structure": {"cell": {"a": 5.121, "b": 8.729, "c": 8.892, "alpha": 103.06, "beta": 106.33, "gamma": 107.01}, "sites": [["Na", "2i", 0.0907, 0.0043, 0.1752], ["Na", "2i", 0.105, 0.7, 0.5379], ["Na", "2i", 0.1243, 0.3804, 0.8719], ["Na", "2i", 0.3788, 0.7962, 0.9516], ["Bi", "2i", 0.3577, 0.4361, 0.2662], ["Bi", "2i", 0.387, 0.1246, 0.6294], ["O", "2i", 0.1424, 0.2248, 0.0587], ["O", "2i", 0.2067, 0.8742, 0.379], ["O", "2i", 0.2189, 0.5465, 0.7059], ["O", "2i", 0.3551, 0.9756, 0.7742], ["O", "2i", 0.3675, 0.6202, 0.1458]], "relaxed_in": "r²SCAN", "starting_structure": "a calculated one from the Materials Project"}, "values": {"sites": {"Na1": {"Vzz_1e21_V_per_m2": -1.13, "asymmetry": 0.21, "isotope": "23Na", "quadrupole_coupling_size_MHz": 2.83, "highest_NQR_line_MHz": 1.43}, "Na2": {"Vzz_1e21_V_per_m2": 3.1, "asymmetry": 0.39, "isotope": "23Na", "quadrupole_coupling_size_MHz": 7.79, "highest_NQR_line_MHz": 3.99}, "Na3": {"Vzz_1e21_V_per_m2": -1.31, "asymmetry": 0.47, "isotope": "23Na", "quadrupole_coupling_size_MHz": 3.28, "highest_NQR_line_MHz": 1.7}, "Na4": {"Vzz_1e21_V_per_m2": -0.64, "asymmetry": 0.56, "isotope": "23Na", "quadrupole_coupling_size_MHz": 1.61, "highest_NQR_line_MHz": 0.849}, "Bi1": {"Vzz_1e21_V_per_m2": -50.5, "asymmetry": 0.46, "Vzz_axis": "at 52° to its shortest bond (to O)", "isotope": "209Bi", "quadrupole_coupling_size_MHz": 515, "highest_NQR_line_MHz": 84.4}, "Bi2": {"Vzz_1e21_V_per_m2": -70.9, "asymmetry": 0.79, "Vzz_axis": "at 31° to its shortest bond (to O)", "isotope": "209Bi", "quadrupole_coupling_size_MHz": 724, "highest_NQR_line_MHz": 114}, "O1": {"Vzz_1e21_V_per_m2": 8.38, "asymmetry": 0.1, "isotope": "17O", "quadrupole_coupling_size_MHz": 5.19, "highest_NQR_line_MHz": 1.55}, "O2": {"Vzz_1e21_V_per_m2": 6.54, "asymmetry": 0.39, "isotope": "17O", "quadrupole_coupling_size_MHz": 4.05, "highest_NQR_line_MHz": 1.18}, "O3": {"Vzz_1e21_V_per_m2": 7.55, "asymmetry": 0.12, "isotope": "17O", "quadrupole_coupling_size_MHz": 4.67, "highest_NQR_line_MHz": 1.4}, "O4": {"Vzz_1e21_V_per_m2": 9.41, "asymmetry": 0.11, "isotope": "17O", "quadrupole_coupling_size_MHz": 5.83, "highest_NQR_line_MHz": 1.74}, "O5": {"Vzz_1e21_V_per_m2": 7.19, "asymmetry": 0.74, "isotope": "17O", "quadrupole_coupling_size_MHz": 4.45, "highest_NQR_line_MHz": 1.23}}}, "ground_state": {"method": "r²SCAN", "program": "dft", "energy_above_hull_meV_per_atom": 12, "magnetic_order": "none"}, "notes_on_the_results": {"notes": ["By Löwdin's projections, Bi1's p orbital along the axis of Vzz holds 0.85 electrons, and the two across it 0.62 each on average; Bi2's p orbital along the axis of Vzz holds 0.80 electrons, and the two across it 0.59 each on average. These counts move charge from anions to cations, so they compare only between sites with like neighbours, and to about 0.03 electron. In our tests such counts followed large changes of a gradient, but not always those of about 10%.", "The remaining notes are on the crystal's structure and ground state.", "Without spin–orbit coupling, a wide gap in r²SCAN of an oxide of Bi is typically within about 10% of the measured edge of absorption."]}, "run_times": {"this_property": ["r²SCAN single point with electric field gradients (22 atoms, 120 k-points, 800 eV cutoff): 59 s on 16 vCPUs (Intel Xeon).", "r²SCAN single point (22 atoms, 120 k-points): 34 s on 16 vCPUs (Intel Xeon).", "Together these used 25 vCPU-minutes."]}}